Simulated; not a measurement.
{"formula": "YRh3In2", "space_group": "P-3m1", "property": "optical response and colour of a metal", "method": {"name": "r²SCAN", "program": "dft", "known_error": "In our tests on 21 metals, its reflectance near 633 nm missed the measured one by 4 percentage points in the median, but by 19 to 28 in copper, TiN and AuAl₂, and in an earlier test by 38 in VN."}, "notes": ["The spectrum is that of independent particles, without local fields or spin–orbit coupling. The free electrons' damping isn't calculated, but taken as 0.1 eV. The transitions between bands are smeared by 0.1 eV, and their lifetimes, which would smooth peaks and dips, are left out.", "A reflectance is a flat surface's at normal incidence, and the colour is that of its mirror reflection in daylight. They and ε are means over polarisations. The film is free-standing and has that mean ε, and the sunlight is AM1.5G. The sphere is far smaller than the wavelength, and a value for a range is a mean over photon energy.", "The lowest plasmon is taken as the first energy at which ε₁ rises through zero with an ε₂ under 2, or under 5 if that zero is sharp. The strongest peak of energy loss can lie far higher. Over 8 eV ε₁ often grazes zero, so the plasmon can be many eV wide, and another zero could have counted. Its energy hasn't been tested against measurement."], "values": {"unscreened_plasma_energy_of_free_electrons_eV": 2.93, "least_unscreened_plasma_energy_over_polarisations_eV": 2.19, "polarisation_of_plasmon_and_onset": "across c", "lowest_plasmon_eV": 13.29, "interband_onset_eV": null, "reflectance_percent": {"450 nm": 46, "550 nm": 48, "633 nm": 47, "650 nm": 48}, "permittivity_at_633_nm": {"ε1": 2.3, "ε2": 16}, "interband_ε2": {"0.5 eV": 55, "0.75 eV": 36, "1 eV": 35, "1.25 eV": 31, "1.5 eV": 24, "2 eV": 16, "3 eV": 12, "5 eV": 7.5}, "colour_CIELAB": {"L*": 75, "a*": -2, "b*": 2, "C*": 3}, "sunlight_absorbed_by_an_opaque_piece_percent": 46, "daylight_through_a_10_nm_film_percent": 27, "width_of_hyperbolic_range_eV": 0.0, "absorption_of_a_small_sphere_in_water_um2_per_um3": {"400 to 700 nm": 16, "700 to 1350 nm": 5.6}, "mean_interband_ε2_from_800_to_2500_nm": 34}, "structure": {"cell": {"a": 4.618, "c": 11.343}, "sites": [["Y", "2d", "1/3", "2/3", 0.1697], ["Rh", "2c", 0, 0, 0.2607], ["Rh", "2d", "1/3", "2/3", 0.4233], ["Rh", "2d", "1/3", "2/3", 0.9165], ["In", "1a", 0, 0, 0], ["In", "1b", 0, 0, 0.5], ["In", "2d", "1/3", "2/3", 0.6658]], "relaxed_in": "r²SCAN", "starting_structure": "a calculated one from the Alexandria database"}, "ground_state": {"method": "r²SCAN", "program": "dft", "energy_above_hull_meV_per_atom": 11, "magnetic_order": "none"}, "notes_on_the_results": {"notes": ["The free electrons' plasma energy is 2.93 eV (3.2 across c and 2.2 along c). The plasmon is given for light polarised across c, where the crystal conducts best. That polarisation's ε₁ first rises through zero at 0.75 eV, but with an ε₂ of 37 that is too damped to count as a plasmon. The lowest zero that is sharp, or has little loss, is the plasmon at 13.29 eV.", "For light polarised across c, the ε₂ of the transitions between bands is already over 1 at 0.3 eV, the lowest energy that is looked at, so no onset is given. A clear window, in which it stays under 1 just above the plasmon, is looked for only where the plasmon lies under 5 eV.", "At 633 nm, depending on the polarisation, it reflects 46% across c and 49% along c, a contrast of 2 points by the unrounded values.", "The absorption of a small sphere of it in water has no strong, clear peak between 0.5 and 5 eV, but rises to 52 μm² per μm³ by 5 eV. The sphere's plasmon needs ε₁ near −3.5 and a small ε₂.", "From 6.12 eV to 6.86 eV, ε₁ is negative for one polarisation and positive for another, and that is the widest of several such stretches. But to count as hyperbolic it has to be larger in size than ε₂ in both, and no such range is 0.05 eV wide. Within that stretch it comes nearest at 6.56 eV, where ε is 0.56 + 7.2i across c and −0.57 + 7.5i along c."]}, "run_times": {"this_property": ["r²SCAN single point with independent-particle optics (12 atoms, 400 k-points, 191 bands, k·p interpolation between the k-points): 2.5 min on 4 vCPUs (AMD EPYC)."]}}